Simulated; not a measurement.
{"material": "amorphous Si₀.₈Hf₀.₂O₁.₄₅N₀.₃₆ on GaN", "family": "amorphous insulators on GaN and silicon carbide", "design": {"channel": "GaN", "host": "Si", "guest": "Hf", "share": 0.2, "nitrogen": 0.2}, "what": "one periodic stack of amorphous Si₀.₈Hf₀.₂O₁.₄₅N₀.₃₆ and GaN(0001), with two interfaces", "formula": "Ga120Hf9H18N138O72Si36", "method": "Quenched from the melt with the learned potential PET-MAD, and partly relaxed in r²SCAN with the channel's inner planes held. The barriers use this stack's line-up, HSE06 edges for the channel, and dielectric-dependent PBE0 edges for the vibrating glass. The channel is two mirrored halves, whose backs are capped with hydrogen and face each other across a gap.", "check_against_measurements": {"summary": "Barriers for holes were compared with 18 photoemission values from three groups, mostly of simple oxides on GaN. A change of insulator within one group's values was 0.63 eV off, against 1.03 eV for predicting no change, but among the metal oxides alone it was hardly better than predicting no change. Barriers for electrons failed the same check (1.6 eV off, no better than no change), and oxynitrides, the interface's own dipole and the other properties are unchecked.", "properties": {"barrier for holes": {"bar": "missed, with an error in a change of 0.63 eV, where 0.5 was allowed and predicting no change gives 1.03", "least_change_taken_as_resolved": "0.65 eV"}}, "failed": {"barrier for electrons": "an error in a change of 1.63 eV, against a bar of 0.50 and 1.60 for predicting no change"}}, "known_limit": "Against 12 measured cases on GaN and SiC, ten of this method's conduction edges were within about 0.8 eV, as often high as low. MgO's was about 3 eV too low, and that of an oxide of Al and Ti 1.5 eV too high. So a change in the barrier for electrons between insulators was no better than predicting none.", "caveats": ["By our own rule, a cell is partly crystallised if its cations' strongest Bragg peak is over half a perfect crystal's. Glassy ones have 0.15 to 0.4 of it, and some lie between.", "The hybrid's gaps of these glasses can miss those of real films by about 2 eV either way. Silica's is 9.9 eV against a measured 8.9 (Afanas'ev and Stesmans, 2000), and MgO's barriers on GaN are 2.3 eV for holes and 0.1 for electrons, against a measured 1.2 and 2.8 (Supardan and colleagues, 2019)."], "against_photoemission": "This very pair wasn't compared. In the check's SiO₂ on GaN, the barrier for holes is within 0.1 eV of the median of 2 series of measurements (whose values span 1.2 eV). Nitrogen moves the valence edge, and this design may miss by another amount.", "quench_ps": 13.8, "partly_crystallised": false, "strongest_bragg_peak_of_the_cations": 0.209, "barriers_ev": {"electrons": 4.095, "holes": -0.393}, "r2scan_gap_at_one_k_point_ev": 0.079, "largest_force_left_ev_angstrom": 0.13, "structure_from_learned_potential": {"lattice_angstrom": [[9.567, 5.524, 0.0], [-9.567, 5.524, 0.0], [0.0, 0.0, 48.473]], "sites_fractional": [["Ga", 0.9975, 0.5042, 0.577], ["Ga", 0.1757, 0.8341, 0.5717], ["Ga", 0.9932, 0.0006, 0.5764], ["Ga", 0.1693, 0.3396, 0.5719], ["Ga", 0.3323, 0.6674, 0.5818], ["Ga", 0.3234, 0.1576, 0.5795], ["Ga", 0.5147, 0.5004, 0.581], ["Ga", 0.6615, 0.8295, 0.5782], ["Ga", 0.5122, 0.0037, 0.5831], ["Ga", 0.6668, 0.3326, 0.5793], ["Ga", 0.8392, 0.6763, 0.5778], ["Ga", 0.8353, 0.1687, 0.5763], ["N", 0.1687, 0.6618, 0.5635], ["N", 0.3452, 0.0057, 0.566], ["N", 0.1624, 0.1681, 0.5653], ["N", 0.3433, 0.5035, 0.5682], ["N", 0.4948, 0.832, 0.5664], ["N", 0.494, 0.3237, 0.5668], ["N", 0.6705, 0.669, 0.565], ["N", 0.8277, 0.9983, 0.5645], ["N", 0.6699, 0.1701, 0.5654], ["N", 0.8295, 0.5031, 0.5654], ["N", 0.0064, 0.8408, 0.5646], ["N", 0.0022, 0.3392, 0.5645], ["Ga", 0.1676, 0.6646, 0.524], ["Ga", 0.3381, 0.0031, 0.5252], ["Ga", 0.1667, 0.1657, 0.5241], ["Ga", 0.3377, 0.5038, 0.5255], ["Ga", 0.4986, 0.8338, 0.5261], ["Ga", 0.4995, 0.3321, 0.5259], ["Ga", 0.667, 0.6671, 0.5251], ["Ga", 0.8315, 0.999, 0.5244], ["Ga", 0.6656, 0.1665, 0.5253], ["Ga", 0.832, 0.5001, 0.525], ["Ga", 0.9994, 0.8335, 0.5241], ["Ga", 0.9988, 0.3342, 0.5238], ["N", 0.0, 0.5, 0.512], ["N", 0.1667, 0.8333, 0.512], ["N", 0.0, 0.0, 0.512], ["N", 0.1667, 0.3333, 0.512], ["N", 0.3333, 0.6667, 0.512], ["N", 0.3333, 0.1667, 0.512], ["N", 0.5, 0.5, 0.512], ["N", 0.6667, 0.8333, 0.512], ["N", 0.5, 0.0, 0.512], ["N", 0.6667, 0.3333, 0.512], ["N", 0.8333, 0.6667, 0.512], ["N", 0.8333, 0.1667, 0.512], ["Ga", 0.0, 0.5, 0.4717], ["Ga", 0.1667, 0.8333, 0.4717], ["Ga", 0.0, 0.0, 0.4717], ["Ga", 0.1667, 0.3333, 0.4717], ["Ga", 0.3333, 0.6667, 0.4717], ["Ga", 0.3333, 0.1667, 0.4717], ["Ga", 0.5, 0.5, 0.4717], ["Ga", 0.6667, 0.8333, 0.4717], ["Ga", 0.5, 0.0, 0.4717], ["Ga", 0.6667, 0.3333, 0.4717], ["Ga", 0.8333, 0.6667, 0.4717], ["Ga", 0.8333, 0.1667, 0.4717], ["N", 0.1667, 0.6667, 0.4585], ["N", 0.3333, 1.0, 0.4585], ["N", 0.1667, 0.1667, 0.4585], ["N", 0.3333, 0.5, 0.4585], ["N", 0.5, 0.8333, 0.4585], ["N", 0.5, 0.3333, 0.4585], ["N", 0.6667, 0.6667, 0.4585], ["N", 0.8333, 1.0, 0.4585], ["N", 0.6667, 0.1667, 0.4585], ["N", 0.8333, 0.5, 0.4585], ["N", 0.0, 0.8333, 0.4585], ["N", 1.0, 0.3333, 0.4585], ["Ga", 0.1667, 0.6667, 0.4181], ["Ga", 0.3333, 1.0, 0.4181], ["Ga", 0.1667, 0.1667, 0.4181], ["Ga", 0.3333, 0.5, 0.4181], ["Ga", 0.5, 0.8333, 0.4181], ["Ga", 0.5, 0.3333, 0.4181], ["Ga", 0.6667, 0.6667, 0.4181], ["Ga", 0.8333, 1.0, 0.4181], ["Ga", 0.6667, 0.1667, 0.4181], ["Ga", 0.8333, 0.5, 0.4181], ["Ga", 0.0, 0.8333, 0.4181], ["Ga", 1.0, 0.3333, 0.4181], ["N", 0.0, 0.5, 0.4049], ["N", 0.1667, 0.8333, 0.4049], ["N", 0.0, 0.0, 0.4049], ["N", 0.1667, 0.3333, 0.4049], ["N", 0.3333, 0.6667, 0.4049], ["N", 0.3333, 0.1667, 0.4049], ["N", 0.5, 0.5, 0.4049], ["N", 0.6667, 0.8333, 0.4049], ["N", 0.5, 0.0, 0.4049], ["N", 0.6667, 0.3333, 0.4049], ["N", 0.8333, 0.6667, 0.4049], ["N", 0.8333, 0.1667, 0.4049], ["Ga", 0.0, 0.5, 0.3645], ["Ga", 0.1667, 0.8333, 0.3645], ["Ga", 0.0, 0.0, 0.3645], ["Ga", 0.1667, 0.3333, 0.3645], ["Ga", 0.3333, 0.6667, 0.3645], ["Ga", 0.3333, 0.1667, 0.3645], ["Ga", 0.5, 0.5, 0.3645], ["Ga", 0.6667, 0.8333, 0.3645], ["Ga", 0.5, 0.0, 0.3645], ["Ga", 0.6667, 0.3333, 0.3645], ["Ga", 0.8333, 0.6667, 0.3645], ["Ga", 0.8333, 0.1667, 0.3645], ["N", 0.1667, 0.6667, 0.3513], ["N", 0.3333, 1.0, 0.3513], ["N", 0.1667, 0.1667, 0.3513], ["N", 0.3333, 0.5, 0.3513], ["N", 0.5, 0.8333, 0.3513], ["N", 0.5, 0.3333, 0.3513], ["N", 0.6667, 0.6667, 0.3513], ["N", 0.8333, 1.0, 0.3513], ["N", 0.6667, 0.1667, 0.3513], ["N", 0.8333, 0.5, 0.3513], ["N", 0.0, 0.8333, 0.3513], ["N", 1.0, 0.3333, 0.3513], ["H", 0.3333, 1.0, 0.3303], ["H", 0.1667, 0.1667, 0.3303], ["H", 0.3333, 0.5, 0.3303], ["H", 0.5, 0.8333, 0.3303], ["H", 0.6667, 0.6667, 0.3303], ["H", 0.6667, 0.1667, 0.3303], ["H", 0.8333, 0.5, 0.3303], ["H", 0.0, 0.8333, 0.3303], ["H", 1.0, 0.3333, 0.3303], ["Ga", 0.9959, 0.4941, 0.9993], ["Ga", 0.1685, 0.8394, 0.9937], ["Ga", 0.0034, 0.006, 0.9996], ["Ga", 0.1673, 0.3348, 0.0015], ["Ga", 0.3415, 0.6717, 0.9989], ["Ga", 0.3351, 0.1714, 0.0014], ["Ga", 0.501, 0.5046, 0.0001], ["Ga", 0.6734, 0.838, 0.0017], ["Ga", 0.5008, 0.0029, 0.0007], ["Ga", 0.6652, 0.3391, 0.0014], ["Ga", 0.8343, 0.671, 0.0068], ["Ga", 0.8412, 0.1703, 0.0005], ["N", 0.1677, 0.6697, 0.0085], ["N", 0.3315, 0.9996, 0.0123], ["N", 0.1698, 0.1699, 0.0149], ["N", 0.3352, 0.5046, 0.0128], ["N", 0.5041, 0.8379, 0.0137], ["N", 0.4991, 0.339, 0.014], ["N", 0.6663, 0.6662, 0.015], ["N", 0.8375, 0.0033, 0.014], ["N", 0.6715, 0.1716, 0.0122], ["N", 0.8341, 0.5036, 0.0138], ["N", 0.0044, 0.8368, 0.0119], ["N", 0.0008, 0.336, 0.0149], ["Ga", 0.167, 0.6678, 0.052], ["Ga", 0.3325, 0.9994, 0.053], ["Ga", 0.1671, 0.1673, 0.0542], ["Ga", 0.3333, 0.5005, 0.0535], ["Ga", 0.5004, 0.8339, 0.0538], ["Ga", 0.4992, 0.334, 0.054], ["Ga", 0.6652, 0.6661, 0.055], ["Ga", 0.8345, 0.0008, 0.0539], ["Ga", 0.6677, 0.1668, 0.0533], ["Ga", 0.8336, 0.4991, 0.0545], ["Ga", 0.0033, 0.8362, 0.0535], ["Ga", 1.0, 0.3333, 0.0543], ["N", 0.0, 0.5, 0.0668], ["N", 0.1667, 0.8333, 0.0668], ["N", 0.0, 0.0, 0.0668], ["N", 0.1667, 0.3333, 0.0668], ["N", 0.3333, 0.6667, 0.0668], ["N", 0.3333, 0.1667, 0.0668], ["N", 0.5, 0.5, 0.0668], ["N", 0.6667, 0.8333, 0.0668], ["N", 0.5, 0.0, 0.0668], ["N", 0.6667, 0.3333, 0.0668], ["N", 0.8333, 0.6667, 0.0668], ["N", 0.8333, 0.1667, 0.0668], ["Ga", 0.0, 0.5, 0.1072], ["Ga", 0.1667, 0.8333, 0.1072], ["Ga", 0.0, 0.0, 0.1072], ["Ga", 0.1667, 0.3333, 0.1072], ["Ga", 0.3333, 0.6667, 0.1072], ["Ga", 0.3333, 0.1667, 0.1072], ["Ga", 0.5, 0.5, 0.1072], ["Ga", 0.6667, 0.8333, 0.1072], ["Ga", 0.5, 0.0, 0.1072], ["Ga", 0.6667, 0.3333, 0.1072], ["Ga", 0.8333, 0.6667, 0.1072], ["Ga", 0.8333, 0.1667, 0.1072], ["N", 0.1667, 0.6667, 0.1204], ["N", 0.3333, 1.0, 0.1204], ["N", 0.1667, 0.1667, 0.1204], ["N", 0.3333, 0.5, 0.1204], ["N", 0.5, 0.8333, 0.1204], ["N", 0.5, 0.3333, 0.1204], ["N", 0.6667, 0.6667, 0.1204], ["N", 0.8333, 1.0, 0.1204], ["N", 0.6667, 0.1667, 0.1204], ["N", 0.8333, 0.5, 0.1204], ["N", 0.0, 0.8333, 0.1204], ["N", 1.0, 0.3333, 0.1204], ["Ga", 0.1667, 0.6667, 0.1607], ["Ga", 0.3333, 1.0, 0.1607], ["Ga", 0.1667, 0.1667, 0.1607], ["Ga", 0.3333, 0.5, 0.1607], ["Ga", 0.5, 0.8333, 0.1607], ["Ga", 0.5, 0.3333, 0.1607], ["Ga", 0.6667, 0.6667, 0.1607], ["Ga", 0.8333, 1.0, 0.1607], ["Ga", 0.6667, 0.1667, 0.1607], ["Ga", 0.8333, 0.5, 0.1607], ["Ga", 0.0, 0.8333, 0.1607], ["Ga", 1.0, 0.3333, 0.1607], ["N", 0.0, 0.5, 0.1739], ["N", 0.1667, 0.8333, 0.1739], ["N", 0.0, 0.0, 0.1739], ["N", 0.1667, 0.3333, 0.1739], ["N", 0.3333, 0.6667, 0.1739], ["N", 0.3333, 0.1667, 0.1739], ["N", 0.5, 0.5, 0.1739], ["N", 0.6667, 0.8333, 0.1739], ["N", 0.5, 0.0, 0.1739], ["N", 0.6667, 0.3333, 0.1739], ["N", 0.8333, 0.6667, 0.1739], ["N", 0.8333, 0.1667, 0.1739], ["Ga", 0.0, 0.5, 0.2143], ["Ga", 0.1667, 0.8333, 0.2143], ["Ga", 0.0, 0.0, 0.2143], ["Ga", 0.1667, 0.3333, 0.2143], ["Ga", 0.3333, 0.6667, 0.2143], ["Ga", 0.3333, 0.1667, 0.2143], ["Ga", 0.5, 0.5, 0.2143], ["Ga", 0.6667, 0.8333, 0.2143], ["Ga", 0.5, 0.0, 0.2143], ["Ga", 0.6667, 0.3333, 0.2143], ["Ga", 0.8333, 0.6667, 0.2143], ["Ga", 0.8333, 0.1667, 0.2143], ["N", 0.1667, 0.6667, 0.2275], ["N", 0.3333, 1.0, 0.2275], ["N", 0.1667, 0.1667, 0.2275], ["N", 0.3333, 0.5, 0.2275], ["N", 0.5, 0.8333, 0.2275], ["N", 0.5, 0.3333, 0.2275], ["N", 0.6667, 0.6667, 0.2275], ["N", 0.8333, 1.0, 0.2275], ["N", 0.6667, 0.1667, 0.2275], ["N", 0.8333, 0.5, 0.2275], ["N", 0.0, 0.8333, 0.2275], ["N", 1.0, 0.3333, 0.2275], ["H", 0.3333, 1.0, 0.2486], ["H", 0.1667, 0.1667, 0.2486], ["H", 0.3333, 0.5, 0.2486], ["H", 0.5, 0.8333, 0.2486], ["H", 0.6667, 0.6667, 0.2486], ["H", 0.6667, 0.1667, 0.2486], ["H", 0.8333, 0.5, 0.2486], ["H", 0.0, 0.8333, 0.2486], ["H", 1.0, 0.3333, 0.2486], ["O", 0.2168, 0.5416, 0.6701], ["N", 0.5549, 0.2184, 0.9139], ["Si", 0.8448, 0.7246, 0.8157], ["Si", 0.4113, 0.776, 0.8604], ["O", 0.0971, 0.8346, 0.8954], ["O", 0.9303, 0.3484, 0.6622], ["O", 0.9006, 0.1146, 0.738], ["O", 0.8925, 0.1912, 0.6132], ["Si", 0.401, 0.6903, 0.7697], ["O", 0.1948, 0.0769, 0.9166], ["O", 0.216, 0.8831, 0.7991], ["Si", 0.9539, 0.482, 0.9348], ["O", 0.1334, 0.3245, 0.965], ["O", 0.7736, 0.0169, 0.6502], ["O", 0.4035, 0.8367, 0.773], ["N", 0.3549, 0.0675, 0.7606], ["O", 0.7459, 0.2081, 0.8762], ["N", 0.0967, 0.7279, 0.6552], ["O", 0.5522, 0.4284, 0.7631], ["O", 0.9484, 0.9747, 0.6155], ["Si", 0.1851, 0.2099, 0.905], ["O", 0.4421, 0.4025, 0.8111], ["Si", 0.0952, 0.9888, 0.6974], ["O", 0.3261, 0.1756, 0.9628], ["Si", 0.6474, 0.1685, 0.8026], ["O", 0.9849, 0.3609, 0.753], ["O", 0.0832, 0.1951, 0.6443], ["O", 0.1812, 0.8182, 0.6094], ["O", 0.082, 0.4741, 0.9215], ["O", 0.878, 0.7106, 0.6165], ["O", 0.9772, 0.6386, 0.9354], ["O", 0.5091, 0.0106, 0.9623], ["Si", 0.6042, 0.9021, 0.6355], ["Si", 0.6947, 0.5599, 0.8841], ["O", 0.8135, 0.3712, 0.9172], ["O", 0.329, 0.3416, 0.9154], ["O", 0.3175, 0.6246, 0.8758], ["O", 0.1744, 0.208, 0.8719], ["N", 0.2403, 0.7281, 0.9168], ["O", 0.862, 0.6408, 0.6799], ["O", 0.71, 0.5714, 0.8098], ["O", 0.7471, 0.4218, 0.7095], ["N", 0.1904, 0.3842, 0.8281], ["N", 0.2791, 0.6472, 0.6201], ["Si", 0.0127, 0.1809, 0.9512], ["Si", 0.5878, 0.4274, 0.7971], ["N", 0.5388, 0.6805, 0.7598], ["O", 0.6208, 0.5175, 0.9137], ["Hf", 0.069, 0.877, 0.6324], ["O", 0.413, 0.703, 0.962], ["O", 0.6461, 0.6517, 0.8658], ["Hf", 0.1837, 0.4136, 0.7438], ["O", 0.6553, 0.599, 0.719], ["Si", 0.9257, 0.09, 0.6325], ["Si", 0.7106, 0.5334, 0.6965], ["Si", 0.7879, 0.1179, 0.8558], ["O", 0.4893, 0.0454, 0.8042], ["Si", 0.2135, 0.1601, 0.6447], ["Si", 0.5524, 0.6905, 0.9495], ["O", 0.039, 0.5578, 0.6997], ["Si", 0.0592, 0.4378, 0.6828], ["O", 0.6374, 0.3127, 0.8021], ["Hf", 0.1661, 0.5662, 0.836], ["O", 0.6385, 0.1974, 0.6758], ["O", 0.5304, 0.7722, 0.8415], ["O", 0.9449, 0.7561, 0.7886], ["N", 0.5816, 0.0277, 0.62], ["Si", 0.1094, 0.2915, 0.8559], ["Si", 0.1226, 0.7786, 0.925], ["Si", 0.007, 0.7171, 0.8712], ["Si", 0.1621, 0.5687, 0.8934], ["O", 0.6909, 0.802, 0.9658], ["O", 0.4349, 0.5556, 0.6495], ["Hf", 0.763, 0.5241, 0.6355], ["N", 0.161, 0.1289, 0.7204], ["O", 0.3049, 0.7746, 0.8383], ["Si", 0.0287, 0.6907, 0.6873], ["Si", 0.1398, 0.6684, 0.6269], ["N", 0.6205, 0.4735, 0.6671], ["Hf", 0.4276, 0.8485, 0.9319], ["O", 0.2439, 0.3339, 0.7745], ["O", 0.8579, 0.6592, 0.8865], ["O", 0.0738, 0.3179, 0.7033], ["N", 0.034, 0.0429, 0.9618], ["O", 0.7456, 0.1729, 0.7771], ["O", 0.2679, 0.6075, 0.7476], ["Si", 0.3086, 0.4232, 0.8037], ["Si", 0.8388, 0.2165, 0.7495], ["O", 0.6334, 0.804, 0.6153], ["Si", 0.6905, 0.301, 0.8915], ["O", 0.7143, 0.1268, 0.828], ["N", 0.583, 0.4876, 0.6156], ["Si", 0.0115, 0.1391, 0.7141], ["O", 0.6231, 0.3215, 0.9644], ["N", 0.9832, 0.7545, 0.8377], ["N", 0.0648, 0.6024, 0.8698], ["O", 0.4802, 0.8015, 0.6576], ["O", 0.676, 0.4112, 0.8714], ["O", 0.04, 0.1949, 0.918], ["Si", 0.1787, 0.0426, 0.9492], ["Hf", 0.6719, 0.188, 0.944], ["Si", 0.6443, 0.2532, 0.7073], ["O", 0.856, 0.1566, 0.9613], ["O", 0.6618, 0.0304, 0.9203], ["O", 0.2271, 0.0906, 0.6148], ["O", 0.4912, 0.2258, 0.7146], ["N", 0.5553, 0.762, 0.9183], ["O", 0.1061, 0.4104, 0.8747], ["Hf", 0.3601, 0.2239, 0.7424], ["O", 0.7214, 0.3377, 0.6174], ["Hf", 0.49, 0.346, 0.9342], ["O", 0.9485, 0.1799, 0.8487], ["Si", 0.5323, 0.5498, 0.7429], ["O", 0.3807, 0.4337, 0.7283], ["Si", 0.3536, 0.6391, 0.6504], ["Si", 0.3634, 0.9555, 0.7826], ["Si", 0.6816, 0.7979, 0.8505], ["O", 0.0709, 0.6065, 0.8061], ["O", 0.9499, 0.0046, 0.6929], ["O", 0.3581, 0.2968, 0.6493], ["N", 0.1594, 0.017, 0.6644], ["Si", 0.6373, 0.9103, 0.8986], ["O", 0.7832, 0.8257, 0.8245], ["O", 0.9963, 0.5391, 0.6144], ["Si", 0.4929, 0.4513, 0.646], ["N", 0.1766, 0.8874, 0.9543], ["O", 0.7274, 0.1962, 0.7254], ["O", 0.9136, 0.4212, 0.9657], ["Hf", 0.7394, 0.2039, 0.6431], ["O", 0.0752, 0.834, 0.7053], ["O", 0.3371, 0.5863, 0.7981], ["N", 0.7419, 0.9505, 0.8706], ["O", 0.5122, 0.5301, 0.9608], ["Si", 0.07, 0.7528, 0.8073], ["O", 0.4859, 0.8947, 0.8849]]}, "structure_after_r2scan": {"lattice_angstrom": [[9.567, 5.524, 0.0], [-9.567, 5.524, 0.0], [0.0, 0.0, 48.473]], "sites_fractional": [["Ga", 0.9948, 0.5007, 0.5773], ["Ga", 0.1734, 0.8314, 0.5724], ["Ga", 0.9914, 0.9979, 0.5772], ["Ga", 0.1675, 0.3371, 0.5733], ["Ga", 0.3295, 0.6647, 0.5819], ["Ga", 0.3204, 0.1541, 0.5801], ["Ga", 0.5133, 0.4972, 0.5813], ["Ga", 0.6596, 0.8264, 0.5784], ["Ga", 0.5105, 0.9997, 0.5837], ["Ga", 0.6636, 0.3299, 0.5803], ["Ga", 0.8362, 0.6726, 0.5783], ["Ga", 0.8336, 0.1656, 0.577], ["N", 0.1661, 0.6595, 0.5635], ["N", 0.3426, 0.0024, 0.5662], ["N", 0.1603, 0.1656, 0.5654], ["N", 0.3417, 0.5012, 0.5682], ["N", 0.4933, 0.8292, 0.5663], ["N", 0.4912, 0.3197, 0.5667], ["N", 0.6688, 0.6663, 0.565], ["N", 0.8263, 0.9958, 0.5647], ["N", 0.6684, 0.1677, 0.5659], ["N", 0.8267, 0.4999, 0.5656], ["N", 0.0039, 0.838, 0.5648], ["N", 0.0004, 0.3364, 0.5647], ["Ga", 0.1673, 0.6645, 0.5242], ["Ga", 0.3379, 0.0028, 0.5256], ["Ga", 0.1665, 0.1657, 0.5245], ["Ga", 0.3373, 0.5031, 0.5259], ["Ga", 0.4984, 0.8335, 0.5262], ["Ga", 0.4991, 0.3314, 0.5262], ["Ga", 0.6669, 0.6668, 0.5252], ["Ga", 0.8314, 0.9989, 0.5247], ["Ga", 0.6655, 0.1664, 0.5258], ["Ga", 0.8314, 0.4996, 0.5254], ["Ga", 0.9993, 0.8334, 0.5245], ["Ga", 0.999, 0.334, 0.5242], ["N", 0.0, 0.5, 0.512], ["N", 0.1667, 0.8333, 0.512], ["N", 0.0, 0.0, 0.512], ["N", 0.1667, 0.3333, 0.512], ["N", 0.3333, 0.6667, 0.512], ["N", 0.3333, 0.1667, 0.512], ["N", 0.5, 0.5, 0.512], ["N", 0.6667, 0.8333, 0.512], ["N", 0.5, 0.0, 0.512], ["N", 0.6667, 0.3333, 0.512], ["N", 0.8333, 0.6667, 0.512], ["N", 0.8333, 0.1667, 0.512], ["Ga", 0.0, 0.5, 0.4717], ["Ga", 0.1667, 0.8333, 0.4717], ["Ga", 0.0, 0.0, 0.4717], ["Ga", 0.1667, 0.3333, 0.4717], ["Ga", 0.3333, 0.6667, 0.4717], ["Ga", 0.3333, 0.1667, 0.4717], ["Ga", 0.5, 0.5, 0.4717], ["Ga", 0.6667, 0.8333, 0.4717], ["Ga", 0.5, 0.0, 0.4717], ["Ga", 0.6667, 0.3333, 0.4717], ["Ga", 0.8333, 0.6667, 0.4717], ["Ga", 0.8333, 0.1667, 0.4717], ["N", 0.1667, 0.6667, 0.4585], ["N", 0.3333, 1.0, 0.4585], ["N", 0.1667, 0.1667, 0.4585], ["N", 0.3333, 0.5, 0.4585], ["N", 0.5, 0.8333, 0.4585], ["N", 0.5, 0.3333, 0.4585], ["N", 0.6667, 0.6667, 0.4585], ["N", 0.8333, 1.0, 0.4585], ["N", 0.6667, 0.1667, 0.4585], ["N", 0.8333, 0.5, 0.4585], ["N", 0.0, 0.8333, 0.4585], ["N", 1.0, 0.3333, 0.4585], ["Ga", 0.1667, 0.6667, 0.4181], ["Ga", 0.3333, 1.0, 0.4181], ["Ga", 0.1667, 0.1667, 0.4181], ["Ga", 0.3333, 0.5, 0.4181], ["Ga", 0.5, 0.8333, 0.4181], ["Ga", 0.5, 0.3333, 0.4181], ["Ga", 0.6667, 0.6667, 0.4181], ["Ga", 0.8333, 1.0, 0.4181], ["Ga", 0.6667, 0.1667, 0.4181], ["Ga", 0.8333, 0.5, 0.4181], ["Ga", 0.0, 0.8333, 0.4181], ["Ga", 1.0, 0.3333, 0.4181], ["N", 0.0, 0.5, 0.4049], ["N", 0.1667, 0.8333, 0.4049], ["N", 0.0, 0.0, 0.4049], ["N", 0.1667, 0.3333, 0.4049], ["N", 0.3333, 0.6667, 0.4049], ["N", 0.3333, 0.1667, 0.4049], ["N", 0.5, 0.5, 0.4049], ["N", 0.6667, 0.8333, 0.4049], ["N", 0.5, 0.0, 0.4049], ["N", 0.6667, 0.3333, 0.4049], ["N", 0.8333, 0.6667, 0.4049], ["N", 0.8333, 0.1667, 0.4049], ["Ga", 0.0, 0.5, 0.3645], ["Ga", 0.1667, 0.8333, 0.3645], ["Ga", 0.0, 0.0, 0.3645], ["Ga", 0.1667, 0.3333, 0.3645], ["Ga", 0.3333, 0.6667, 0.3645], ["Ga", 0.3333, 0.1667, 0.3645], ["Ga", 0.5, 0.5, 0.3645], ["Ga", 0.6667, 0.8333, 0.3645], ["Ga", 0.5, 0.0, 0.3645], ["Ga", 0.6667, 0.3333, 0.3645], ["Ga", 0.8333, 0.6667, 0.3645], ["Ga", 0.8333, 0.1667, 0.3645], ["N", 0.1667, 0.6667, 0.3513], ["N", 0.3333, 1.0, 0.3513], ["N", 0.1667, 0.1667, 0.3513], ["N", 0.3333, 0.5, 0.3513], ["N", 0.5, 0.8333, 0.3513], ["N", 0.5, 0.3333, 0.3513], ["N", 0.6667, 0.6667, 0.3513], ["N", 0.8333, 1.0, 0.3513], ["N", 0.6667, 0.1667, 0.3513], ["N", 0.8333, 0.5, 0.3513], ["N", 0.0, 0.8333, 0.3513], ["N", 1.0, 0.3333, 0.3513], ["H", 0.3333, 1.0, 0.3303], ["H", 0.1667, 0.1667, 0.3303], ["H", 0.3333, 0.5, 0.3303], ["H", 0.5, 0.8333, 0.3303], ["H", 0.6667, 0.6667, 0.3303], ["H", 0.6667, 0.1667, 0.3303], ["H", 0.8333, 0.5, 0.3303], ["H", 0.0, 0.8333, 0.3303], ["H", 1.0, 0.3333, 0.3303], ["Ga", 0.9937, 0.4907, 0.9993], ["Ga", 0.1663, 0.8357, 0.9938], ["Ga", 0.0012, 0.0027, 0.9996], ["Ga", 0.1648, 0.3308, 0.0013], ["Ga", 0.34, 0.6671, 0.9989], ["Ga", 0.3328, 0.1676, 0.0011], ["Ga", 0.4999, 0.5004, 0.0001], ["Ga", 0.6711, 0.8345, 0.0014], ["Ga", 0.4976, 0.9981, 0.0002], ["Ga", 0.6637, 0.3344, 0.0004], ["Ga", 0.8319, 0.6683, 0.006], ["Ga", 0.8395, 0.1682, 0.9999], ["N", 0.1664, 0.6664, 0.0087], ["N", 0.3297, 0.9964, 0.0125], ["N", 0.1683, 0.1669, 0.015], ["N", 0.3335, 0.5002, 0.013], ["N", 0.5022, 0.8345, 0.0137], ["N", 0.498, 0.335, 0.0138], ["N", 0.6643, 0.6632, 0.0152], ["N", 0.8353, 0.0007, 0.0139], ["N", 0.669, 0.167, 0.0122], ["N", 0.8315, 0.5008, 0.0136], ["N", 0.0025, 0.8337, 0.0121], ["N", 0.9991, 0.333, 0.015], ["Ga", 0.1669, 0.6676, 0.0516], ["Ga", 0.3323, 0.9991, 0.0527], ["Ga", 0.1671, 0.1671, 0.054], ["Ga", 0.3331, 0.4999, 0.0533], ["Ga", 0.5002, 0.8338, 0.0535], ["Ga", 0.4991, 0.3336, 0.0537], ["Ga", 0.6652, 0.6658, 0.0548], ["Ga", 0.8342, 0.0007, 0.0536], ["Ga", 0.6674, 0.1662, 0.0529], ["Ga", 0.8331, 0.4989, 0.054], ["Ga", 0.0027, 0.8355, 0.0533], ["Ga", 0.9997, 0.3329, 0.0541], ["N", 0.0, 0.5, 0.0668], ["N", 0.1667, 0.8333, 0.0668], ["N", 0.0, 0.0, 0.0668], ["N", 0.1667, 0.3333, 0.0668], ["N", 0.3333, 0.6667, 0.0668], ["N", 0.3333, 0.1667, 0.0668], ["N", 0.5, 0.5, 0.0668], ["N", 0.6667, 0.8333, 0.0668], ["N", 0.5, 0.0, 0.0668], ["N", 0.6667, 0.3333, 0.0668], ["N", 0.8333, 0.6667, 0.0668], ["N", 0.8333, 0.1667, 0.0668], ["Ga", 0.0, 0.5, 0.1072], ["Ga", 0.1667, 0.8333, 0.1072], ["Ga", 0.0, 0.0, 0.1072], ["Ga", 0.1667, 0.3333, 0.1072], ["Ga", 0.3333, 0.6667, 0.1072], ["Ga", 0.3333, 0.1667, 0.1072], ["Ga", 0.5, 0.5, 0.1072], ["Ga", 0.6667, 0.8333, 0.1072], ["Ga", 0.5, 0.0, 0.1072], ["Ga", 0.6667, 0.3333, 0.1072], ["Ga", 0.8333, 0.6667, 0.1072], ["Ga", 0.8333, 0.1667, 0.1072], ["N", 0.1667, 0.6667, 0.1204], ["N", 0.3333, 1.0, 0.1204], ["N", 0.1667, 0.1667, 0.1204], ["N", 0.3333, 0.5, 0.1204], ["N", 0.5, 0.8333, 0.1204], ["N", 0.5, 0.3333, 0.1204], ["N", 0.6667, 0.6667, 0.1204], ["N", 0.8333, 1.0, 0.1204], ["N", 0.6667, 0.1667, 0.1204], ["N", 0.8333, 0.5, 0.1204], ["N", 0.0, 0.8333, 0.1204], ["N", 1.0, 0.3333, 0.1204], ["Ga", 0.1667, 0.6667, 0.1607], ["Ga", 0.3333, 1.0, 0.1607], ["Ga", 0.1667, 0.1667, 0.1607], ["Ga", 0.3333, 0.5, 0.1607], ["Ga", 0.5, 0.8333, 0.1607], ["Ga", 0.5, 0.3333, 0.1607], ["Ga", 0.6667, 0.6667, 0.1607], ["Ga", 0.8333, 1.0, 0.1607], ["Ga", 0.6667, 0.1667, 0.1607], ["Ga", 0.8333, 0.5, 0.1607], ["Ga", 0.0, 0.8333, 0.1607], ["Ga", 1.0, 0.3333, 0.1607], ["N", 0.0, 0.5, 0.1739], ["N", 0.1667, 0.8333, 0.1739], ["N", 0.0, 0.0, 0.1739], ["N", 0.1667, 0.3333, 0.1739], ["N", 0.3333, 0.6667, 0.1739], ["N", 0.3333, 0.1667, 0.1739], ["N", 0.5, 0.5, 0.1739], ["N", 0.6667, 0.8333, 0.1739], ["N", 0.5, 0.0, 0.1739], ["N", 0.6667, 0.3333, 0.1739], ["N", 0.8333, 0.6667, 0.1739], ["N", 0.8333, 0.1667, 0.1739], ["Ga", 0.0, 0.5, 0.2143], ["Ga", 0.1667, 0.8333, 0.2143], ["Ga", 0.0, 0.0, 0.2143], ["Ga", 0.1667, 0.3333, 0.2143], ["Ga", 0.3333, 0.6667, 0.2143], ["Ga", 0.3333, 0.1667, 0.2143], ["Ga", 0.5, 0.5, 0.2143], ["Ga", 0.6667, 0.8333, 0.2143], ["Ga", 0.5, 0.0, 0.2143], ["Ga", 0.6667, 0.3333, 0.2143], ["Ga", 0.8333, 0.6667, 0.2143], ["Ga", 0.8333, 0.1667, 0.2143], ["N", 0.1667, 0.6667, 0.2275], ["N", 0.3333, 1.0, 0.2275], ["N", 0.1667, 0.1667, 0.2275], ["N", 0.3333, 0.5, 0.2275], ["N", 0.5, 0.8333, 0.2275], ["N", 0.5, 0.3333, 0.2275], ["N", 0.6667, 0.6667, 0.2275], ["N", 0.8333, 1.0, 0.2275], ["N", 0.6667, 0.1667, 0.2275], ["N", 0.8333, 0.5, 0.2275], ["N", 0.0, 0.8333, 0.2275], ["N", 1.0, 0.3333, 0.2275], ["H", 0.3333, 1.0, 0.2486], ["H", 0.1667, 0.1667, 0.2486], ["H", 0.3333, 0.5, 0.2486], ["H", 0.5, 0.8333, 0.2486], ["H", 0.6667, 0.6667, 0.2486], ["H", 0.6667, 0.1667, 0.2486], ["H", 0.8333, 0.5, 0.2486], ["H", 0.0, 0.8333, 0.2486], ["H", 1.0, 0.3333, 0.2486], ["O", 0.21, 0.5332, 0.6698], ["N", 0.548, 0.2047, 0.9133], ["Si", 0.8325, 0.7119, 0.8156], ["Si", 0.3953, 0.7511, 0.8613], ["O", 0.089, 0.8244, 0.8962], ["O", 0.9242, 0.3378, 0.6622], ["O", 0.8897, 0.1021, 0.7376], ["O", 0.8898, 0.1843, 0.6136], ["Si", 0.3842, 0.6775, 0.7687], ["O", 0.1892, 0.0686, 0.9166], ["O", 0.2071, 0.8738, 0.8018], ["Si", 0.9446, 0.4694, 0.9351], ["O", 0.1278, 0.3166, 0.9652], ["O", 0.7681, 0.0089, 0.6506], ["O", 0.3798, 0.8202, 0.7725], ["N", 0.3429, 0.0588, 0.7629], ["O", 0.7395, 0.1911, 0.8772], ["N", 0.089, 0.7187, 0.6556], ["O", 0.5391, 0.418, 0.7628], ["O", 0.9425, 0.9677, 0.6159], ["Si", 0.1798, 0.202, 0.9048], ["O", 0.4319, 0.3956, 0.8108], ["Si", 0.0869, 0.9783, 0.6978], ["O", 0.3204, 0.1655, 0.9628], ["Si", 0.6365, 0.1563, 0.8022], ["O", 0.9738, 0.3475, 0.753], ["O", 0.0804, 0.1881, 0.6446], ["O", 0.1751, 0.8124, 0.6099], ["O", 0.0716, 0.4586, 0.9221], ["O", 0.8707, 0.7031, 0.6167], ["O", 0.9689, 0.6265, 0.9364], ["O", 0.4988, 0.9954, 0.962], ["Si", 0.5996, 0.891, 0.6358], ["Si", 0.6894, 0.547, 0.8838], ["O", 0.8053, 0.359, 0.9175], ["O", 0.3219, 0.332, 0.9163], ["O", 0.3025, 0.6027, 0.8775], ["O", 0.1718, 0.2029, 0.8719], ["N", 0.2281, 0.7122, 0.9177], ["O", 0.8539, 0.6276, 0.6801], ["O", 0.7019, 0.5566, 0.8093], ["O", 0.7332, 0.4112, 0.7098], ["N", 0.1767, 0.3705, 0.8277], ["N", 0.2741, 0.6434, 0.6199], ["Si", 0.0078, 0.1737, 0.9509], ["Si", 0.5753, 0.4156, 0.7966], ["N", 0.5233, 0.6702, 0.7589], ["O", 0.6118, 0.5016, 0.9131], ["Hf", 0.0618, 0.8686, 0.6329], ["O", 0.409, 0.6918, 0.9624], ["O", 0.6416, 0.6361, 0.8647], ["Hf", 0.1734, 0.4005, 0.7438], ["O", 0.645, 0.5906, 0.719], ["Si", 0.9216, 0.0835, 0.6332], ["Si", 0.7002, 0.5248, 0.6968], ["Si", 0.7787, 0.1034, 0.8554], ["O", 0.4828, 0.0255, 0.805], ["Si", 0.2089, 0.15, 0.6452], ["Si", 0.5491, 0.6802, 0.9494], ["O", 0.0304, 0.5455, 0.6997], ["Si", 0.0533, 0.427, 0.683], ["O", 0.6184, 0.2957, 0.8014], ["Hf", 0.1459, 0.5484, 0.8361], ["O", 0.6295, 0.1918, 0.6754], ["O", 0.512, 0.7444, 0.8423], ["O", 0.9364, 0.7489, 0.7891], ["N", 0.577, 0.0166, 0.6204], ["Si", 0.0974, 0.2768, 0.8555], ["Si", 0.113, 0.7661, 0.9254], ["Si", 0.9965, 0.7064, 0.8718], ["Si", 0.1466, 0.5507, 0.8936], ["O", 0.6864, 0.7932, 0.9661], ["O", 0.4143, 0.5325, 0.645], ["Hf", 0.7611, 0.518, 0.6362], ["N", 0.1497, 0.1148, 0.721], ["O", 0.2901, 0.7535, 0.8394], ["Si", 0.0206, 0.6789, 0.6878], ["Si", 0.1343, 0.662, 0.6273], ["N", 0.6143, 0.4719, 0.6668], ["Hf", 0.4163, 0.8307, 0.9315], ["O", 0.2337, 0.3185, 0.7741], ["O", 0.8504, 0.6494, 0.8884], ["O", 0.066, 0.3063, 0.7031], ["N", 0.0291, 0.036, 0.9619], ["O", 0.7292, 0.1574, 0.7759], ["O", 0.2532, 0.5937, 0.7459], ["Si", 0.2948, 0.4105, 0.8032], ["Si", 0.8278, 0.204, 0.7491], ["O", 0.6313, 0.7959, 0.6152], ["Si", 0.6856, 0.2884, 0.891], ["O", 0.7159, 0.1315, 0.8278], ["N", 0.5815, 0.4764, 0.6151], ["Si", 0.0021, 0.1259, 0.7142], ["O", 0.6145, 0.3056, 0.9642], ["N", 0.9683, 0.7416, 0.8384], ["N", 0.0522, 0.5902, 0.8707], ["O", 0.4781, 0.7849, 0.6577], ["O", 0.6758, 0.4007, 0.871], ["O", 0.0342, 0.1855, 0.9179], ["Si", 0.1727, 0.0335, 0.949], ["Hf", 0.6608, 0.17, 0.9428], ["Si", 0.6327, 0.2423, 0.7075], ["O", 0.8511, 0.15, 0.9611], ["O", 0.6552, 0.0137, 0.9202], ["O", 0.2203, 0.0818, 0.6147], ["O", 0.4791, 0.2095, 0.7154], ["N", 0.5482, 0.745, 0.9181], ["O", 0.0847, 0.3924, 0.8739], ["Hf", 0.3493, 0.2114, 0.7436], ["O", 0.7188, 0.3301, 0.6179], ["Hf", 0.4842, 0.3336, 0.9338], ["O", 0.9388, 0.156, 0.8493], ["Si", 0.5183, 0.5396, 0.7426], ["O", 0.3685, 0.4226, 0.7276], ["Si", 0.3465, 0.6269, 0.6498], ["Si", 0.351, 0.943, 0.7841], ["Si", 0.668, 0.7802, 0.8499], ["O", 0.0554, 0.5946, 0.8065], ["O", 0.9416, 0.994, 0.6923], ["O", 0.357, 0.2823, 0.6495], ["N", 0.1531, 0.0064, 0.6648], ["Si", 0.6266, 0.8926, 0.8983], ["O", 0.7662, 0.8101, 0.8233], ["O", 0.9907, 0.5336, 0.6145], ["Si", 0.4865, 0.4394, 0.6451], ["N", 0.1695, 0.8779, 0.9545], ["O", 0.7212, 0.187, 0.7242], ["O", 0.9083, 0.4128, 0.9665], ["Hf", 0.733, 0.1951, 0.6438], ["O", 0.065, 0.8221, 0.7054], ["O", 0.3179, 0.57, 0.7965], ["N", 0.7266, 0.9331, 0.8696], ["O", 0.5118, 0.5208, 0.9612], ["Si", 0.0581, 0.7429, 0.8082], ["O", 0.4712, 0.8723, 0.8857]]}, "definitions": "The barrier for holes is the channel's valence edge less the insulator's, and that for electrons is the insulator's conduction edge less the channel's. By our own rule, the glass's valence edge passes over one filled level for every 20 anions, which in oxides usually puts it 0.2 to 0.7 eV under the highest, and with nitrogen can put it further. Its conduction edge passes over up to as many empty levels that are spread over fewer than ten atoms.", "run_times": ["r²SCAN and HSE06 on the channel's crystal (4 atoms): 11 s on 16 vCPUs (Intel Xeon).", "melt, quench and vibrations of the glass with PET-MAD, 6 runs (113 atoms): 1,126 to 2,571 s each on 4 vCPUs (AMD EPYC, Intel Xeon).", "r²SCAN relaxation of the glass in the DFT code, 6 runs (113 atoms): 165 to 603 s each on 16 vCPUs (AMD EPYC, Intel Xeon).", "levels of the glass in the DFT code, once with HSE06 and twice with dielectric-dependent PBE0, 6 runs (113 atoms): 257 to 1,004 s each on 16 vCPUs (AMD EPYC, Intel Xeon).", "melt and quench of the insulator on the channel with PET-MAD, 10 runs (303 atoms): 689 to 1,974 s each on 16 vCPUs (AMD EPYC, Intel Xeon).", "r²SCAN relaxation of the stack in the DFT code, 10 runs (393 atoms): 379 to 1,707 s each on 16 vCPUs (AMD EPYC, Intel Xeon)."]}